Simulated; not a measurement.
{"formula": "GdNi", "space_group": "Cmcm", "property": "relaxed structure and ground state", "method": {"name": "r²SCAN", "program": "dft", "in_general": "The crystal is relaxed with density functional theory in a plane-wave PAW code, using r²SCAN, a meta-GGA functional, with spin. DFT starts from a learned potential's guess (PET-MAD or PET-OMat) where that lies near the starting structure, and from the starting structure too where the guess goes far. A few collinear magnetic orders are tried wherever a moment survives, and the relaxation keeps the starting symmetry unless such an order lowers it. All this is at 0 K, for perfectly ordered crystals, without zero-point energy, spin–orbit coupling, a Hubbard U or long-range dispersion forces.", "caveats": ["In our tests r²SCAN made most magnetic metals' net moments too large, a few by over half. A weak moment can be several times too large, and even a large one may not be real."]}, "notes": ["In our tests r²SCAN made most magnetic metals' net moments too large, a few by over half. A weak moment can be several times too large, and even a large one may not be real."], "caution": "Some of these results are doubtful; see the notes after them.", "values": {"volume_Å3_per_atom": 20.36, "density_g_per_cm3": 8.81, "formation_energy_eV_per_atom": -0.315, "cohesive_energy_eV_per_atom": 4.65, "band_gap_eV": 0.0, "magnetic_order": "ferromagnetic", "net_spin_moment_μB_per_formula_unit": 7.44, "largest_atomic_spin_moment_μB": 7.16}, "structure": {"cell": {"a": 3.773, "b": 10.36, "c": 4.166}, "sites": [["Gd", "4c", 0, 0.1393, 0.25], ["Ni", "4c", 0, 0.4311, 0.25]], "relaxed_in": "r²SCAN", "starting_structure": "a measured one from the Crystallography Open Database", "before_relaxation": {"space_group": "Cmcm", "cell": {"a": 3.778, "b": 10.365, "c": 4.221}, "sites": [["Gd", "4c", 0, 0.14, 0.25], ["Ni", "4c", 0, 0.428, 0.25]]}}, "measured": ["Measured at an unlisted temperature: a = 3.778 Å, b = 10.365 Å and c = 4.221 Å (Blanco et al., Journal of Physics: Condensed Matter 4, 8233, 1992; COD 1539780). The relaxed volume is 1.5% smaller. In the measured cell, the relaxed fractional coordinates put every atom within 0.04 Å of its measured place."], "notes_on_the_results": {"notes": ["Relaxed GdNi: space group Cmcm, 4 atoms in the primitive cell, 20.36 Å³ per atom, 8.81 g/cm³", "Neighbours: Gd has 7 Ni (2 at 2.87, 4 at 2.90 and 1 at 3.02 Å) and 8 Gd (2 at 3.56, 4 at 3.63 and 2 at 3.77 Å). Ni has 2 Ni at 2.53 Å (111° apart) and 7 Gd (2 at 2.87, 4 at 2.90 and 1 at 3.02 Å).", "Formation energy: −0.315 eV per atom, from ferromagnetic hcp Gd (space group P6_3/mmc) and ferromagnetic fcc Ni (space group Fm-3m).", "Cohesive energy: 4.65 eV per atom, from free atoms. The elements' own are Gd 4.02, Ni 4.65. The calculated values leave out spin–orbit coupling.", "Magnetism: ferromagnetic, with a net moment of 7.44 μB per formula unit (μ₀M = 2.131 T). The moments within atomic spheres, whose radii are about 0.4 of each atom's shortest bond and so grow with it, are Gd 7.16, Ni −0.17 μB.", "This is the lowest state found from ten collinear starts. On the structure relaxed from parallel spins, rougher runs with fewer k-points give the states these energies in meV per Gd, by the share of Gd–Gd pairs that are opposed: parallel, 0; all at 3.56 Å, half at 3.63 Å and all at 3.78 Å, +11.6; 1/4 at 3.56 Å, 1/4 at 3.63 Å and none at 3.78 Å, +19.6; half at 3.56 Å, half at 3.63 Å and all at 3.78 Å, +19.8. With each relaxed and with the full k-points, the best other state lies 9.1 meV per Gd higher. The list leaves out further states, from +25 up.", "Band gap (r²SCAN): none, so it is a metal. The density of states at the Fermi level, averaged over about 0.1 eV, is 0.69 per eV per atom. Its spin polarisation is 12%, in favour of the majority spin."], "on_the_method": {"caveats": ["The calculated values leave out spin–orbit coupling."]}}, "run_times": {"this_calculation": ["r²SCAN single point, 9 runs (spin-polarised): from 4 s (4 atoms, 120 k-points) to 20 s (8 atoms, 210 k-points, light settings) on 4 vCPUs, summing to 2.2 min.", "r²SCAN single point, 7 runs (spin-polarised): from 8 s (8 atoms, 270 k-points, light settings) to 38 s (8 atoms, 1,280 k-points) on 16 vCPUs (AMD EPYC), summing to 97 s.", "r²SCAN relaxation, 2 runs (4 atoms, spin-polarised, 6 steps): 31 s (480 k-points) and 92 s (2,560 k-points) on 4 vCPUs (Intel Xeon 6975P-C).", "r²SCAN relaxation (8 atoms, 240 k-points, spin-polarised, 5 steps): 12 s on 16 vCPUs (AMD EPYC).", "r²SCAN single point with band energies (4 atoms, 2,560 k-points, bands at 428 k-points, spin-polarised): 60 s on 4 vCPUs (Intel Xeon 6975P-C).", "Together these used 50 vCPU-minutes."]}}